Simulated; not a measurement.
{"formula": "HfB", "space_group": "Pnma", "property": "Raman spectrum", "method": {"name": "harmonic modes at Γ, from force constants by perturbation theory in r²SCAN", "program": "The DFT code, with our own scripts for the modes and their symmetries", "known_error": "In our tests on 8 metals, half of 23 measured Raman lines were met within 2.1%, but three were 13 to 15% off."}, "notes": ["Only a few kinds of bond are examined in naming a mode's motion, so it may also stretch others.", "The lines' areas aren't calculated.", "The k-points can move a metal's low modes far: in our tests a denser mesh raised one by half in one metal, and made a large imaginary one real in another.", "The values leave out spin–orbit coupling."], "caution": "Some of these results are doubtful; see the notes after them.", "structure": {"cell": {"a": 6.522, "b": 3.218, "c": 4.921}, "sites": [["Hf", "4c", 0.1779, 0.25, 0.1253], ["B", "4c", 0.0292, 0.25, 0.5944]], "relaxed_in": "r²SCAN", "starting_structure": "a calculated one from the Alexandria database"}, "values": {"lines_allowed_by_symmetry": 12, "strongest_line_cm-1": null, "strongest_line_percent_of_area": null, "strongest_line_efficiency_1e-9_per_cm_per_sr": null, "total_efficiency_1e-9_per_cm_per_sr": null, "lines": [{"frequency_cm-1": 136, "symmetry": "Ag", "kinetic_energy_and_motion": "Hf 100%"}, {"frequency_cm-1": 141, "symmetry": "B3g", "kinetic_energy_and_motion": "Hf 100%"}, {"frequency_cm-1": 165, "symmetry": "Ag", "kinetic_energy_and_motion": "Hf 100%"}, {"frequency_cm-1": 167, "symmetry": "B1g", "kinetic_energy_and_motion": "Hf 100%"}, {"frequency_cm-1": 171, "symmetry": "B2g", "kinetic_energy_and_motion": "Hf 100%"}, {"frequency_cm-1": 181, "symmetry": "B2g", "kinetic_energy_and_motion": "Hf 100%"}, {"frequency_cm-1": 552, "symmetry": "Ag", "kinetic_energy_and_motion": "B 100%"}, {"frequency_cm-1": 567, "symmetry": "B2g", "kinetic_energy_and_motion": "B 100%"}, {"frequency_cm-1": 569, "symmetry": "Ag", "kinetic_energy_and_motion": "B 100%; stretches B–B"}, {"frequency_cm-1": 599, "symmetry": "B2g", "kinetic_energy_and_motion": "B 100%"}, {"frequency_cm-1": 618, "symmetry": "B1g", "kinetic_energy_and_motion": "B 100%; stretches B–B"}, {"frequency_cm-1": 645, "symmetry": "B3g", "kinetic_energy_and_motion": "B 100%; stretches B–B"}], "optical_modes_by_where_symmetry_allows_them": {"Raman": "4Ag + 2B1g + 4B2g + 2B3g", "infrared": "3B1u + B2u + 3B3u", "neither Raman nor infrared": "2Au"}}, "ground_state": {"method": "r²SCAN", "program": "dft", "energy_above_hull_meV_per_atom": 14, "magnetic_order": "none"}, "notes_on_the_results": {"notes": ["In r²SCAN the crystal has no gap, so any laser would be in resonance.", "A separate calculation of its harmonic spectrum, by frozen waves, found no imaginary mode at its own wavevectors."]}, "run_times": {"this_property": ["r²SCAN DFPT Γ-point phonons with their ground state (8 atoms, 864 k-points): 7.7 min on 16 vCPUs (Intel Xeon)."]}}